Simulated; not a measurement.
{"formula": "HfAgAuIn", "space_group": "F-43m", "property": "relaxed structure and formation energy", "method": {"name": "r²SCAN", "program": "our DFT code", "known_error": "On alloys and other crystals with few anions or none in our tests, it missed measured formation enthalpies by 0.05 eV per atom and volumes by 1.5% on average. Its competing phases and elements may have used any of our builds. Put on one zero, their energies agreed within 0.13 meV per atom in nine of ten, but about one magnetic run in fifty ended in another state."}, "notes": ["A learned potential took the relaxation's first steps, and DFT finished it. No distortion of lower symmetry was looked for, except any that an order of spins or orbitals brings, so the crystal may be unstable against one.", "The values with spin–orbit coupling rest on a further run, with no atom moved. All the others leave it out. In our tests on six compounds, our DFT code and VASP differed by 0.01 eV per atom on average in the coupling's effect on the formation energy.", "The hull is built from a list of measured and predicted phases of these elements, in the same method. Most of those were relaxed by a learned potential and then loosely by DFT, which in a few left the potential's cell as it was.", "In our tests the cohesive energies of 22 transition metals missed by 0.4 eV per atom on average, and a compound carries its elements' errors in proportion.", "The states at the Fermi level are averaged over about 0.1 eV.", "The formation energy is relative to hcp Hf, fcc Ag, fcc Au and tetragonal In.", "Our list of phases has no other structure of this formula, so none was compared."], "structure": {"cell": {"a": 6.725}, "sites": [["Hf", "4a", 0, 0, 0], ["Ag", "4c", 0.25, 0.25, 0.25], ["Au", "4d", 0.75, 0.75, 0.75], ["In", "4b", 0.5, 0.5, 0.5]], "relaxed_in": "r²SCAN", "before_relaxation": {"source": "a calculated one from the Alexandria database", "space_group": "F-43m", "cell": {"a": 6.776}, "sites": [["Hf", "4a", 0, 0, 0], ["Ag", "4c", 0.25, 0.25, 0.25], ["Au", "4d", 0.75, 0.75, 0.75], ["In", "4b", 0.5, 0.5, 0.5]]}}, "values": {"formation_energy_eV_per_atom": -0.256, "energy_above_hull_meV_per_atom": 130, "cohesive_energy_eV_per_atom": 4.02, "band_gap_eV": 0.0, "states_at_fermi_level_per_eV_per_atom": 0.31, "unenhanced_sommerfeld_coefficient_mJ_per_K2_per_mol_of_atoms": 0.74, "density_g_per_cm3": 13.06, "volume_Å3_per_atom": 19.01, "magnetic_order": "none", "formation_energy_with_spin_orbit_eV_per_atom": -0.27, "band_gap_with_spin_orbit_eV": 0.0, "states_at_fermi_level_with_spin_orbit_per_eV_per_atom": 0.32, "dimensions_of_bonding": 3, "is_polar": false, "nearest_neighbours_Å": {"Ag–In": 2.91, "Hf–Au": 2.91}, "neighbours": {"Hf": "4 Au at 2.91 Å, 4 Ag at 2.91 Å and 6 In at 3.36 Å", "Ag": "4 In at 2.91 Å, 4 Hf at 2.91 Å and 6 Au at 3.36 Å", "Au": "4 Hf at 2.91 Å, 4 In at 2.91 Å and 6 Ag at 3.36 Å", "In": "4 Ag at 2.91 Å, 4 Au at 2.91 Å and 6 Hf at 3.36 Å"}, "lowest_mixture_of_other_formulas": [{"formula": "HfAuIn", "space_group": "F-43m", "share_of_atoms": 0.75, "formation_energy_eV_per_atom": -0.514, "structure_is_by_analogy": true}, {"formula": "Ag", "share_of_atoms": 0.25}], "energy_above_that_mixture_meV_per_atom": 130}, "notes_on_the_results": {"notes": ["No lower state came from starting with parallel spins."]}, "run_times": {"relaxation_and_ground_state": ["The learned potential PET-MAD, first guess at the structure, which DFT may not use (4 atoms): 11 s on 4 vCPUs (Intel Xeon).", "Our DFT code, r²SCAN single point, 4 runs (4 atoms): from 4 s (432 k-points, light settings) to 9 s (432 k-points, spin-polarised, light settings) on 4 vCPUs, summing to 26 s.", "Our DFT code, r²SCAN relaxation, 2 runs (4 atoms): 7 s (8×8×8 k-mesh, 4 steps) and 8 s (14×14×14 k-mesh, 3 steps) on 4 vCPUs (AMD EPYC).", "Our DFT code, r²SCAN single point with band energies (4 atoms, 8×8×8 k-mesh, bands at 108 k-points): 16 s on 4 vCPUs (Intel Xeon).", "Our DFT code, r²SCAN single point with density of states (4 atoms, 12×12×12 k-mesh): 8 s on 4 vCPUs (AMD EPYC).", "Our DFT code, r²SCAN+SOC single point with density of states (4 atoms, 12×12×12 k-mesh): 17 s on 16 vCPUs (Intel Xeon).", "Together these used 9.6 vCPU-minutes."]}}